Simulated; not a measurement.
{"formula": "Rh5AuZn6", "space_group": "Immm", "property": "plasma frequency and Fermi velocity", "method": {"name": "r²SCAN", "program": "The DFT code and BoltzTraP2 26.3.1", "known_error": "In our tests on 28 metals, its plasma frequencies missed the measured ones by 13% in the median and were mostly too high, most of all in the magnets Fe and FeSn, at 1.7 and 2.6 times the measured."}, "notes": ["BoltzTraP2 interpolated the bands from 4232 irreducible k-points. The sums over the Fermi surface are at 300 K, without spin–orbit coupling. The plasma frequency is Drude's, unscreened. All electrons are taken to have one mean free path λ, which isn't calculated. Correlations that make electrons heavier are left out."], "structure": {"cell": {"a": 4.239, "b": 6.048, "c": 12.716}, "sites": [["Rh", "2a", 0, 0, 0], ["Rh", "4i", 0, 0, 0.3389], ["Rh", "4j", 0.5, 0, 0.1686], ["Au", "2d", 0.5, 0, 0.5], ["Zn", "4h", 0, 0.2643, 0.5], ["Zn", "8l", 0, 0.2425, 0.1708]], "relaxed_in": "r²SCAN", "starting_structure": "a calculated one from the Alexandria database"}, "values": {"plasma_frequency_eV": 5.22, "rms_fermi_velocity_1e5_m_per_s": 6.06, "resistivity_times_mean_free_path_1e-16_ohm_m2": 12.2, "lowest_plasma_frequency_eV": 4.8, "highest_plasma_frequency_eV": 5.67, "resistivity_times_mean_free_path_along_best_axis_1e-16_ohm_m2": 10.8, "resistivity_times_mean_free_path_along_worst_axis_1e-16_ohm_m2": 14.2}, "ground_state": {"method": "r²SCAN", "program": "dft", "energy_above_hull_meV_per_atom": 0, "magnetic_order": "none"}, "notes_on_the_results": {"notes": ["The plasma frequency is 5.67 eV along a, 5.15 along b and 4.80 along c, with a root mean square of 5.22. On their own k-mesh, these sums have 0.38 states per eV and atom at the Fermi level.", "The resistivity times λ is 10.8 × 10⁻¹⁶ Ω m² along a, 11.9 along b and 14.2 along c, with a harmonic mean of 12.2."]}, "run_times": {"this_property": ["r²SCAN single point with band energies, 13 runs (12 atoms, 243 k-points): from 12 s (bands at 93 k-points) to 36 s (bands at 1,058 k-points) on 16 vCPUs (AMD EPYC), summing to 5.0 min.", "BoltzTraP2, band interpolation and Boltzmann transport, 4 runs (12 atoms, 7 bands): from 11 s (210 irreducible k-points) to 23 s (1,455 irreducible k-points) on 4 vCPUs (AMD EPYC), summing to 61 s.", "BoltzTraP2, band interpolation and Boltzmann transport (12 atoms, 7 bands, 4,232 irreducible k-points): 70 s on 32 vCPUs (AMD EPYC).", "Together these used 2.0 vCPU-hours."]}}